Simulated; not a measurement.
{"formula": "C8H14Cu2N6O5", "space_group": "C2/c", "property": "magnetic ground state among collinear orders", "method": {"name": "r²SCAN+rVV10", "program": "dft", "known_error": "On insulators without a U in our tests, it told rightly whether a magnet has a net moment or is an antiferromagnet in 124 of 135, missed measured ordered moments by 0.4 μB on average, and gave an order to 9 of 22 that really have none. Its competing phases and elements may have used any of our builds. Put on one zero, their energies agreed within 0.13 meV per atom in nine of ten, but about one magnetic run in fifty ended in another state."}, "notes": ["The moments are spins alone, and a site's is that within a sphere whose radius is about 0.4 of its atom's shortest bond.", "A label such as O2 counts that element's sites, in the structure's order.", "r²SCAN binds monovalent Cu in oxides too weakly against divalent Cu and the metal, by about 0.1 eV for each Cu atom in our test against measurement. So it makes Cu₂O unstable against CuO and Cu, though the real one is stable.", "Without a U, the gap in r²SCAN+rVV10 of a compound with moments on an open d shell can be several times too narrow."], "caution": "Some of these results are doubtful; see the notes after them.", "values": {"magnetic_order": "antiferromagnetic", "kind_of_order_is_decided_in_this_method": true, "net_moment_μB_per_formula_unit": 0.0, "site_moments_μB": {"Cu": [0.61, -0.61], "O2": [0.04, -0.04], "N1": [0.04, -0.04], "N3": [0.06, -0.06]}, "list_of_orders": [{"order": "the ground state's order (spins opposed in none of the Cu–Cu pairs at 3.19 Å, none at 3.64 Å, all at 5.28 Å and all at 7.97 Å)", "energy_meV_per_magnetic_atom": -35}, {"order": "spins opposed in none of the Cu–Cu pairs at 3.19 Å, none at 3.64 Å, all at 5.28 Å and none at 7.97 Å", "energy_meV_per_magnetic_atom": -35}, {"order": "spins opposed in all of the Cu–Cu pairs at 3.19 Å, all at 3.64 Å, all at 5.28 Å and all at 7.97 Å", "energy_meV_per_magnetic_atom": -35}, {"order": "spins opposed in all of the Cu–Cu pairs at 3.19 Å, all at 3.64 Å, all at 5.28 Å and none at 7.97 Å", "energy_meV_per_magnetic_atom": -35}, {"order": "parallel spins", "energy_meV_per_magnetic_atom": 0}]}, "structure": {"cell": {"a": 12.894, "b": 6.255, "c": 16.031, "beta": 107.61}, "sites": [["Cu", "8f", 0.0522, 0.2342, 0.0154], ["C", "8f", 0.1077, 0.4054, 0.1888], ["C", "8f", 0.1845, 0.1937, 0.5769], ["C", "8f", 0.2141, 0.3215, 0.1781], ["C", "8f", 0.2271, 0.2295, 0.9514], ["O", "4e", 0, 0.9338, 0.25], ["O", "8f", 0.1239, 0.2241, 0.9167], ["O", "8f", 0.219, 0.2855, 0.399], ["N", "8f", 0.0164, 0.2891, 0.1273], ["N", "8f", 0.0888, 0.164, 0.5572], ["N", "8f", 0.1971, 0.2961, 0.0854], ["H", "8f", 0.0067, 0.144, 0.1533], ["H", "8f", 0.0415, 0.1566, 0.7979], ["H", "8f", 0.0554, 0.3683, 0.3839], ["H", "8f", 0.0979, 0.4256, 0.6716], ["H", "8f", 0.1075, 0.3849, 0.2564], ["H", "8f", 0.2175, 0.0721, 0.7921], ["H", "8f", 0.2333, 0.1651, 0.2098]], "relaxed_in": "r²SCAN+rVV10", "starting_structure": "a measured one from the Crystallography Open Database"}, "ground_state": {"method": "r²SCAN+rVV10", "program": "dft", "energy_above_hull_meV_per_atom": 168}, "notes_on_the_results": {"notes": ["By their coarse meshes of k-points, the list's energies can be several meV off.", "Some of its opposed spins lie within one molecule or ion, so they may only be paired there, with no long-range order.", "Its volume ends 10% smaller and its cell's b ends 9% shorter than in the measured structure from which it began. The calculation leaves out thermal and zero-point expansion.", "Spins are parallel out to 3.57 Å, and opposed in all of the Cu–Cu pairs at 5.27 Å and in none at 6.26 Å. The spins form (101) layers 1.1 to 3.1 Å apart, two up and two down.", "This is the lowest state found from 17 collinear starts. The list's distances and energies, per Cu, are from rougher runs with fewer k-points, on the structure relaxed from parallel spins. With the two compared states relaxed and with the full k-points, this state lies 37 meV per Cu below parallel spins. The list leaves out further states, from −17.8 up."]}}